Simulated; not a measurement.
{"formula": "Sb2S3", "space_group": "P-1", "property": "point defect", "of": {"defect": "Mg on Sb's site", "site": ["Sb", "2i", 0.3882, 0.3664, 0.8343]}, "method": {"name": "HSE06 supercell at one k-point, with the atoms held where r²SCAN+rVV10 left them after a search in PBEsol, and corrected for its size", "program": "VASP 6.6.1, with our DFT code for the band gap and the permittivities, and pydefect 0.10.1 for the correction"}, "notes": ["This Mg has no valence electron left to give once the defect's charge is −1, so at +1 the further holes are on the host's atoms. Only the nearest neighbours are listed, so longer bonds may be left out.", "The remaining notes are on the crystal's structure and ground state.", "The gap in r²SCAN+rVV10 is typically 20 to 30% too narrow, by our tests."], "caution": "Some of these results are doubtful; see the notes after them.", "structure": {"cell": {"a": 6.211, "b": 8.804, "c": 10.501, "alpha": 100.19, "beta": 97.85, "gamma": 89.09}, "sites": [["Sb", "2i", 0.0624, 0.1378, 0.1507], ["Sb", "2i", 0.1632, 0.8184, 0.3454], ["Sb", "2i", 0.42, 0.6965, 0.6632], ["Sb", "2i", 0.3882, 0.3664, 0.8343], ["S", "2i", 0.0593, 0.0904, 0.3766], ["S", "2i", 0.0383, 0.27, 0.8752], ["S", "2i", 0.2321, 0.394, 0.2366], ["S", "2i", 0.2777, 0.4308, 0.6141], ["S", "2i", 0.3106, 0.7678, 0.8841], ["S", "2i", 0.4879, 0.892, 0.2608]], "relaxed_in": "r²SCAN+rVV10", "starting_structure": "a guess, made by putting other elements into another crystal's structure, and relaxing or resizing it with learned potentials"}, "values": {"host_band_gap_eV": 2.44, "stable_charges": [1, -1], "transition_levels": [{"charges": "+1/-1", "above_valence_band_eV": 0.92, "below_conduction_band_eV": 1.52}]}, "ground_state": {"method": "r²SCAN+rVV10", "program": "our DFT code", "energy_above_hull_meV_per_atom": 39, "magnetic_order": "none"}, "notes_on_the_results": {"notes": ["Charges from +1 to −1 were calculated, in a supercell of 60 atoms whose images lie 10.9 Å apart. There, at one mean-value k-point, away from Γ, VASP relaxed eleven defect structures with PBEsol, and then, with r²SCAN+rVV10, the best at each charge that the defect held. A relaxation stops, often at its first step in the second functional, once it is predicted to gain under 4 meV more in the first or 8 meV in the second, and that gain is counted. One that runs out of steps may have up to 50 meV left. The size correction (after Kumagai and Oba) uses a static permittivity of 8.0 to 12.2 by axis. Of two sites it is on the one that is lowest at a charge of −1, by 0.04 eV in PBEsol. Its other charges were started only there, and on another site its levels may differ. Of the four sites that Sb has, only three were calculated.", "VASP then ran HSE06 on four of the defect's structures and on the perfect cell, with the atoms held. Those are the states that were stable in r²SCAN or might become so, and the hybrid hasn't tested any other charge. The valence-band top is the perfect cell's highest level, moved by r²SCAN's step from its k-point to the true top, and the gap of 2.4 eV is HSE06's by our DFT code. These values leave out spin–orbit coupling, which narrows the ground state's gap by 0.03 eV.", "As the Fermi level rises through the gap, the defect's charge goes from +1 to −1. (+1/−1) lies 0.92 eV above the valence-band top and 1.52 eV below the conduction-band bottom. It takes more than one electron at once (negative U), and there the charge 0 lies 0.43 eV higher.", "Counting from the valence-band top, the study from r²SCAN+rVV10's energies, in the same gap, has (+1/−1) at 0.83 eV.", "At a charge of −1, it has 4 S at 2.43 to 2.79 Å, where Sb had 3 S at 2.47 Å, and lies 0.7 Å off the site. At a charge of +1, it has 4 S at 2.36 to 2.71 Å, where Sb had 3 S at 2.47 Å, and lies 1.3 Å off the site, and one S atom has moved 1.5 Å towards the defect's site, and two S have formed a bond of 2.07 Å.", "At a charge of +1 at least one starting structure didn't settle, or rearranged the whole cell, and is left out. It didn't settle on every site, so a lower one may have been missed.", "HSE06 often makes so wide a gap too narrow, by a few tenths of an eV or, in the widest, by over 2 eV, so levels may lie further from one edge or both than is given, and one just inside the true gap may be missed.", "The remaining notes are on the crystal's structure and ground state.", "The crystal lies 39 meV per atom above another structure of this formula, one from the Materials Project in space group Pnma, whose strongest bonds, judged by their lengths, form chains."], "on_the_method": {"known_error": "Only two deep acceptors' levels were checked, which were 0.06 and 0.13 eV deeper than measured."}}, "run_times": {"this_property": ["Our DFT code, r²SCAN single point (20 atoms, 24 k-points): 18 s on 4 vCPUs (AMD EPYC).", "Our DFT code, r²SCAN single point (20 atoms, 72 k-points): 14 s on 16 vCPUs (AMD EPYC).", "Our DFT code, r²SCAN single point with band energies, 3 runs (20 atoms, 24 k-points): from 9 s (bands at 15 k-points) to 14 s (bands at 45 k-points) on 16 vCPUs (AMD EPYC), summing to 36 s.", "Our DFT code, HSE06 single point with band energies (20 atoms, 24 k-points, bands at 4 k-points): 4.2 min on 32 vCPUs (AMD EPYC).", "Our DFT code, r²SCAN single point with band energies (20 atoms, 40 k-points, bands at 4 k-points): 11 s on 16 vCPUs (AMD EPYC).", "Our DFT code, r²SCAN DFPT Γ-point phonons, permittivity and Born charges with their ground state (20 atoms, 36 k-points, further k-points of its own for the field's response): 2.2 min on 16 vCPUs (AMD EPYC).", "pydefect, finite-size charge corrections, 20 runs: 2 to 4 s each on 4 vCPUs, summing to 52 s.", "Its runs, timed or not, include those on the perfect crystal, and the semilocal search for the defect's structures."]}}